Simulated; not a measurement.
{"film": "amorphous In–Ga–Sn–Zn oxide (In:Ga:Sn:Zn = 2:1:1:2)", "defect": "one added H", "series": "Added H atoms in amorphous In–Ga–Sn–Zn oxide (In:Ga:Sn:Zn = 2:1:1:2), from site to site", "method": "Plane-wave PAW DFT in our DFT code, at the one k-point (¼, ¼, ¼) and at the film's own fixed lattice. r²SCAN found the structures, with the middle of a smooth cutoff at 330 eV in the searches and then at 540 eV. HSE06, DD-PBE0 and HISS are single points at those structures, at 510 eV. DD-PBE0 has 1/ε∞ = 0.259 of exact exchange, by the film's calculated ε∞, and HISS is a double range-separated hybrid. An even number of electrons was relaxed without spin, and then tested for a lower magnetic state in r²SCAN, but in the hybrids only at saddles with a narrow gap. \"HSE06, relaxed\" is no single point, but has each structure converged again in HSE06. At each charge DFT relaxed starting structures about the site, and for a full shell that stayed there a learned potential proposed more. The lowest form at the site was taken, which needn't be the lowest in the cell. Where hops were searched, it then settled, step by step, into any lower minimum that it reaches with its electrons kept, either over less than 0.2 eV or, if that minimum is no hop away, by a way no higher than its lowest hop. Values are for the settled form unless they say otherwise. H was searched throughout one sphere, of radius 3.5 Å about an O, so its forms lie at different places. At +1 it's a hydroxyl. At −1 it was searched as H⁻ on metal, and separately as a hydroxyl beside two electrons that metals trap within 4.2 Å of the H, and a level takes the lower of those in each method unless it says otherwise. That second search mostly began by drawing two metals together as the O between them made way, or by making room for a lone pair on any Sn, Sb or Ge. It had no learned potential, hops or settling, so how fast its form arises is unknown, and charge 0 wasn't started from it. A hop moves an O or H by over 1.5 Å to another site, or changes what an H is bonded to. It keeps any trapped electrons at every minimum and saddle on its way, and in r²SCAN has a barrier back of at least 0.15 eV. Its barrier is r²SCAN's highest saddle over the start, with no zero-point energy or correction for images. Where it has several, those within 0.1 eV of that one were tested too, and some lower ones, as where its prefactor is large. Its rate adds the waiting time over any of them that lengthens the wait by a quarter or more in some method. An untested one may still be the slowest. A rate is along that one way, and counts no time in any minimum but the start. A hop's end may fall further. A single hop may be undone, so these aren't the activation energies of diffusion. Climbing-image nudged elastic bands (NEBs) ran towards the likeliest neighbouring minima. A saddle was sought at each hump, and any that converged was relaxed down both sides, until saddles, or NEBs with no hump, joined the two ends, or a few rounds had run. The lowest hops found are given, with each sort of end in turn. Rates are from harmonic transition-state theory with quantum modes and no thermal expansion, times Skodje and Truhlar's tunnelling factor for a parabolic barrier. A prefactor is one saddle's rate divided by exp(−barrier/kT), so it includes the zero-point energy, which the barrier leaves out. Every method's rate has r²SCAN's prefactor, in which any other mode within 15 cm⁻¹ of zero counts as 15. The modes are the whole cell's, at the lower cutoff. Structures and charges are r²SCAN's. A metal counts as bonded to O and to H within 2.65 and 2.45 Å for In, 2.35 and 2.2 Å for Ga, 2.6 and 2.35 Å for Sn and 2.5 and 2.25 Å for Zn. A bond to O is broken or made if it passes that by 0.15 Å on both sides. Coordinates are in Å from the O, the vacant site, the H or the middle of two H.", "film's_making": "The film is modelled by 6 cubic and periodic cells of 145 atoms, with no surface and no hydrogen of their own. They're fully oxidised (In at +3, Ga at +3, Sn at +4, Zn at +2), so no cation dopes them, and they have no carriers. A learned potential cooled each from a melt, at 30 K/ps from 1,900 to 700 K, at no pressure. Its cations began mixed at random, and cells so small can't show whether they would separate. 1 more of this film's cells was dropped for beginning to crystallise. r²SCAN relaxed the cells to zero pressure, though a cube keeps a shear stress, mostly of 1 to 2 GPa, and aged them: it put a vacancy (neutral, and +2) or a proton at each O, or a hydride beside each metal atom, relaxed, undid that and relaxed again, and kept forms that were over 0.04 eV lower with no O–O or metal–metal bond. A wider search can still find lower ones. A sputtered or ALD film isn't made so, and its structure may differ.", "known_errors": "A random sample of defects was repeated, across some tens of amorphous oxides of In or Sn with various other cations. At the same structures, 55 r²SCAN barriers differed in VASP by 0.04 eV (root mean square; 5% of their mean). Against the RPA at the same structures, 227 barriers differed by 14% of their mean in r²SCAN, 8% in HSE06, 7% in DD-PBE0 and 18% in HISS (root mean squares). On average r²SCAN's were 7% lower, and HISS's 7% higher. The following tests are of the same methods in amorphous In–Ga–Zn oxides, and not in this film. At 34 sites r²SCAN's search was repeated with twice the effort and another seed. Of their 50 lowest barriers, 37 stayed within 0.05 eV. The rest moved by a median of 24%, and three several-fold, mostly as the defect began in another form. At the full cutoff and with opposite finite differences, 12 hops' r²SCAN prefactors moved by 0.08 of a decade (root mean square; 20%), but the harmonic approximation itself wasn't tested. Converged again in cells eight times as large, in r²SCAN at the lower cutoff, 61 barriers moved by 0.10 eV (root mean square; 12% of their mean), and most where the defect rearranges the film widely. Nine more had saddles whose filled level lay over r²SCAN's conduction edge or within 0.3 eV of it, and at least four of those ionised. Even with their electrons kept at the defect, the nine fell by 25% on average (17% in HSE06 at those structures), and two by over 75%. ", "lab_check": "Nothing that this method gives for defects in this film has been checked against measurements. Against six measured amorphous oxides with Sn or Mg, HSE06's gaps were on average 31% too narrow, and HISS's and DD-PBE0's 12 and 15% off (root mean squares). What follows is of the same method in oxides of In, Ga and Zn alone. We found no measurement of single hops in a film, or of H⁻'s, so only H⁺'s long-range diffusion was tested. For H⁺ in crystalline In₂O₃, HSE06's diffusivity at 450 °C was 6 times the measured one, within our bar of 30 times, but its activation energy was 44% (0.21 eV) too high, which misses our bar of 25%. In amorphous InGaZnO₄, HSE06's diffusivity (a geometric mean of eight cells) was off from four measured ones by a factor of 12 (from the logarithms' root mean square), within the bar of 30, being about 12 times too low at 100 °C and 19 times too high at 400. Its activation energy was 54% (0.44 eV) over the slope through those four, which misses the bar of 25%, and the other methods' were 46 to 68% over. The search was widened after the first comparison, in which HSE06 had a factor of 14 and 61%. The four are from one study, by way of a later paper's figure, of films rich in H whose ratio we took to be 1:1:1, and don't lie on one line: deuterium's slope up to 200 °C is 0.89 eV, and H's from 300 °C is 1.29. In crystalline ZnO, where we set no bar as measured slopes disagree, HSE06's diffusivity at 300 °C was about 85 times two measured ones, which traps may lower. Models of films' anneals and transistors' drift that were built on like calculations have missed their tests against measurements.", "cell": {"atoms": "In20 Ga10 Sn10 Zn20 O85", "side_Å": 12.18, "film's_density_g/cm³": 6.36}, "site": "cell 4, site 119, an O that was chosen at random, apart from its cell's others", "charges": [{"charge": "+1", "start": {"hydrogen_is": "a hydroxyl", "hydrogen": [{"nearest_O_Å": 1.025, "next_O_Å": 1.48, "between_those_O_Å": 2.47, "nearest_O's_metals": "In at 2.20 Å (5 O), In at 2.24 Å (6 O), In at 2.28 Å (6 O)", "Bader_charge_e": 0.62}]}, "search": "32 relaxations at neighbouring places, 61 NEBs and 73 saddles", "hops": [{"hop": "the proton moves to another O", "saddles_on_the_way": 1, "H_moves_Å": [1.95], "film's_change": {"furthest_move": "O by 0.55 Å", "move_over_0.5_Å": "1 O and 1 In", "bonds_broken": "1 In–O and 1 Zn–O", "bonds_made": "1 In–O"}, "saddle": {"its_unstable_mode_moves_most": "H", "hydrogen": [{"nearest_O_Å": 1.202, "next_O_Å": 1.24, "between_those_O_Å": 2.42, "nearest_O's_metals": "In at 2.12 Å (6 O), In at 2.16 Å (5 O), In at 2.41 Å (6 O)", "Bader_charge_e": 0.61}], "atoms_within_3.5_Å_of_the_moving_H_xyz": "H 0.00 0.00 0.00; O -0.70 0.48 0.86; O 0.91 -0.28 -0.79; In 1.07 0.04 2.02; In -1.55 1.84 -0.54; O 0.45 -1.89 1.70; O -2.57 -0.49 -0.78; Zn 0.63 -1.73 -2.09; Ga 2.63 0.28 -0.95; Zn -1.84 -2.21 -0.17; O -0.22 -3.08 -0.88; O 0.27 3.01 -1.20; Zn 1.40 2.95 0.47; O 2.89 1.67 0.22; In -2.05 -0.41 2.64; O 1.17 2.15 2.37", "imaginary_wavenumber_cm⁻¹": 875}, "end": {"hydrogen_is": "a hydroxyl", "hydrogen": [{"nearest_O_Å": 0.981, "next_O_Å": 1.86, "between_those_O_Å": 2.77, "nearest_O's_metals": "Ga at 1.86 Å (4 O), Zn at 2.01 Å (5 O)", "Bader_charge_e": 0.61}]}, "end_over_the_start_eV": {"r²SCAN": 0.45, "HSE06": 0.44, "DD-PBE0": 0.44, "HISS": 0.41, "HSE06, relaxed": 0.44}, "barrier_eV": {"r²SCAN": 0.67, "HSE06": 0.68, "DD-PBE0": 0.69, "HISS": 0.71, "HSE06, relaxed": 0.67}, "barrier's_range_across_methods": {"eV": 0.05, "percent_of_their_mean": 7}, "zero-point_change_eV": -0.11, "rates": {"100 °C": {"prefactor_THz": 730.0, "log10_of_the_rate_per_second": {"r²SCAN": 5.9, "HSE06": 5.6, "DD-PBE0": 5.5, "HISS": 5.2, "HSE06, relaxed": 5.8}, "range_in_decades": 0.6, "H's_rate_over_D's": 3.7}, "250 °C": {"prefactor_THz": 270.0, "log10_of_the_rate_per_second": {"r²SCAN": 8.0, "HSE06": 7.8, "DD-PBE0": 7.8, "HISS": 7.6, "HSE06, relaxed": 8.0}, "range_in_decades": 0.5, "H's_rate_over_D's": 2.5}, "400 °C": {"prefactor_THz": 160.0, "log10_of_the_rate_per_second": {"r²SCAN": 9.2, "HSE06": 9.1, "DD-PBE0": 9.0, "HISS": 8.9, "HSE06, relaxed": 9.2}, "range_in_decades": 0.4, "H's_rate_over_D's": 2.1}}}, {"hop": "the proton moves to another O", "saddles_on_the_way": 2, "H_moves_Å": [2.13], "film's_change": {"furthest_move": "Ga by 1.40 Å", "move_over_0.5_Å": "1 Ga, 1 O and 2 Zn", "bonds_broken": "1 In–O, 1 Ga–O and 2 Zn–O", "bonds_made": "2 In–O, 1 Ga–O, 1 Sn–O and 2 Zn–O"}, "saddle": {"its_unstable_mode_moves_most": "H", "hydrogen": [{"nearest_O_Å": 0.958, "next_O_Å": 2.07, "between_those_O_Å": 2.65, "nearest_O's_metals": "Ga at 1.90 Å (4 O), Zn at 2.05 Å (5 O), In at 2.28 Å (6 O)", "Bader_charge_e": 0.57}], "atoms_within_3.5_Å_of_the_moving_H_xyz": "H 0.00 0.00 0.00; O -0.47 -0.83 0.00; O 1.17 0.44 1.65; In 0.96 2.00 0.17; O 0.25 1.49 -1.71; Ga -0.42 -1.57 -1.75; Zn 0.85 -1.95 1.11; O -1.56 1.68 0.74; In -2.49 -0.25 0.88; O 1.32 -1.61 -2.23; O -1.37 -0.49 -2.88; O -0.51 -2.13 2.50; O -2.89 -1.61 -0.73; O -0.64 -3.28 -1.01; O 3.48 -0.24 0.12; Zn -0.93 2.20 2.55", "imaginary_wavenumber_cm⁻¹": 304}, "end": {"hydrogen_is": "a hydroxyl", "hydrogen": [{"nearest_O_Å": 1.02, "next_O_Å": 1.54, "between_those_O_Å": 2.56, "nearest_O's_metals": "Ga at 1.89 Å (4 O), Zn at 2.08 Å (5 O), In at 2.26 Å (6 O)", "Bader_charge_e": 0.61}]}, "end_over_the_start_eV": {"r²SCAN": 0.53, "HSE06": 0.52, "DD-PBE0": 0.52, "HISS": 0.56, "HSE06, relaxed": 0.52}, "barrier_eV": {"r²SCAN": 0.75, "HSE06": 0.77, "DD-PBE0": 0.78, "HISS": 0.83, "HSE06, relaxed": 0.78}, "barrier's_range_across_methods": {"eV": 0.08, "percent_of_their_mean": 10}, "zero-point_change_eV": -0.02, "rates": {"100 °C": {"prefactor_THz": 20.0, "log10_of_the_rate_per_second": {"r²SCAN": 3.2, "HSE06": 2.8, "DD-PBE0": 2.8, "HISS": 2.1, "HSE06, relaxed": 2.8}, "range_in_decades": 1.0, "H's_rate_over_D's": 1.1}, "250 °C": {"prefactor_THz": 23.0, "log10_of_the_rate_per_second": {"r²SCAN": 6.1, "HSE06": 5.9, "DD-PBE0": 5.9, "HISS": 5.4, "HSE06, relaxed": 5.9}, "range_in_decades": 0.7, "H's_rate_over_D's": 1.0}, "400 °C": {"prefactor_THz": 27.0, "log10_of_the_rate_per_second": {"r²SCAN": 7.8, "HSE06": 7.6, "DD-PBE0": 7.6, "HISS": 7.2, "HSE06, relaxed": 7.6}, "range_in_decades": 0.6, "H's_rate_over_D's": 1.1}}}, {"hop": "the proton moves to another O", "saddles_on_the_way": 1, "H_moves_Å": [3.16], "film's_change": {"furthest_move": "Zn by 0.84 Å", "move_over_0.5_Å": "1 Zn and 1 O", "bonds_broken": "1 Zn–O", "bonds_made": "1 Zn–O"}, "saddle": {"its_unstable_mode_moves_most": "H", "hydrogen": [{"nearest_O_Å": 0.961, "next_O_Å": 2.18, "between_those_O_Å": 2.96, "nearest_O's_metals": "Ga at 1.87 Å (4 O), In at 2.23 Å (6 O), In at 2.64 Å (6 O)", "Bader_charge_e": 0.56}], "atoms_within_3.5_Å_of_the_moving_H_xyz": "H 0.00 0.00 0.00; O -0.40 0.68 -0.55; Zn 0.97 -1.71 0.72; O -0.46 -1.05 1.85; Ga 0.11 0.71 -2.35; O 1.27 1.64 1.34; In -2.42 0.90 0.36; O -0.34 -2.55 -0.66; O 1.23 -0.64 -2.68; O -2.74 -0.50 -1.23; In 0.25 0.75 2.97; In 0.94 2.92 -0.23; O 2.36 -2.07 -0.59; O -1.58 2.85 0.26; O 2.61 -0.89 1.85; O -1.89 1.22 2.53; O 0.63 2.50 -2.22", "imaginary_wavenumber_cm⁻¹": 341}, "end": {"hydrogen_is": "a hydroxyl", "hydrogen": [{"nearest_O_Å": 0.993, "next_O_Å": 1.69, "between_those_O_Å": 2.66, "nearest_O's_metals": "Sn at 2.01 Å (6 O), In at 2.14 Å (5 O)", "Bader_charge_e": 0.62}]}, "end_over_the_start_eV": {"r²SCAN": 0.02, "HSE06": -0.04, "DD-PBE0": -0.04, "HISS": -0.1, "HSE06, relaxed": -0.03}, "barrier_eV": {"r²SCAN": 0.97, "HSE06": 1.06, "DD-PBE0": 1.06, "HISS": 1.12, "HSE06, relaxed": 1.05}, "barrier's_range_across_methods": {"eV": 0.15, "percent_of_their_mean": 14}, "zero-point_change_eV": -0.03, "rates": {"100 °C": {"prefactor_THz": 69.0, "log10_of_the_rate_per_second": {"r²SCAN": 0.8, "HSE06": -0.4, "DD-PBE0": -0.5, "HISS": -1.2, "HSE06, relaxed": -0.4}, "range_in_decades": 2.0, "H's_rate_over_D's": 1.2}, "250 °C": {"prefactor_THz": 75.0, "log10_of_the_rate_per_second": {"r²SCAN": 4.5, "HSE06": 3.7, "DD-PBE0": 3.7, "HISS": 3.1, "HSE06, relaxed": 3.7}, "range_in_decades": 1.4, "H's_rate_over_D's": 1.2}, "400 °C": {"prefactor_THz": 84.0, "log10_of_the_rate_per_second": {"r²SCAN": 6.7, "HSE06": 6.0, "DD-PBE0": 6.0, "HISS": 5.6, "HSE06, relaxed": 6.0}, "range_in_decades": 1.1, "H's_rate_over_D's": 1.2}}}], "notes": ["It also shifts to and from a neighbouring place, over less than 0.2 eV and with too low a barrier back to count as a hop."]}, {"charge": "−1", "start": {"hydrogen_is": "H on metal", "hydrogen": [{"nearest_O_Å": 2.398, "its_metals": "Ga at 1.54 Å (3 O)", "Bader_charge_e": -0.41}]}, "search": "22 relaxations at neighbouring places, 18 NEBs and 22 saddles", "ionising": "It can give electrons to the conduction band, as it becomes a hydroxyl. In r²SCAN the lowest such way found has its top 1.08 eV over the start. That is only an upper bound, and has no rate, since the band lies well over its true edge at this k-point.", "hops": [{"hop": "H moves among the metals", "saddles_on_the_way": 2, "at_the_highest": "a rearrangement on the way", "H_moves_Å": [1.86], "film's_change": {"furthest_move": "Zn by 1.14 Å", "move_over_0.5_Å": "1 Zn, 2 Ga and 4 O", "bonds_broken": "1 In–O, 1 Ga–O, 1 Sn–O and 3 Zn–O", "bonds_made": "2 In–O, 2 Ga–O and 3 Zn–O"}, "saddle": {"its_unstable_mode_moves_most": "Ga", "hydrogen": [{"nearest_O_Å": 2.444, "its_metals": "Sn at 1.88 Å (6 O), Ga at 2.07 Å (4 O)", "Bader_charge_e": -0.45}], "atoms_within_3.5_Å_of_the_moving_H_xyz": "H 0.00 0.00 0.00; Sn -1.29 -0.85 1.06; Ga 0.69 1.95 -0.20; O 0.58 -1.37 1.94; O -1.93 -1.09 -1.06; O -2.04 1.09 0.89; O 2.18 1.08 -0.68; O 0.58 2.01 1.63; In 2.00 -1.94 0.45; O 1.15 -2.13 -1.47; O -0.55 2.44 -1.50; Zn 1.57 0.51 2.46; Sn -0.66 -1.93 -2.43; O -0.27 -0.07 -3.20; In -2.63 1.76 -1.02; O 3.04 -0.37 1.41", "imaginary_wavenumber_cm⁻¹": 102}, "end": {"hydrogen_is": "H on metal", "hydrogen": [{"nearest_O_Å": 2.088, "its_metals": "Sn at 1.68 Å (5 O)", "Bader_charge_e": -0.24}]}, "end_over_the_start_eV": {"r²SCAN": 0.49, "HSE06": 0.36, "DD-PBE0": 0.36, "HISS": 0.25, "HSE06, relaxed": 0.36}, "barrier_eV": {"r²SCAN": 0.76, "HSE06": 0.72, "DD-PBE0": 0.73, "HISS": 0.78, "HSE06, relaxed": 0.72}, "barrier's_range_across_methods": {"eV": 0.06, "percent_of_their_mean": 8}, "zero-point_change_eV": -0.04, "other_saddles_that_slow_it": [{"over_r²SCAN's_highest_eV": {"r²SCAN": -0.09, "HSE06": -0.06, "DD-PBE0": -0.06, "HISS": -0.06}, "imaginary_wavenumber_cm⁻¹": 82, "zero-point_change_eV": -0.04, "prefactor_THz": {"100 °C": 19.0, "250 °C": 16.0, "400 °C": 15.0}}], "rates": {"100 °C": {"prefactor_THz": 21.0, "log10_of_the_rate_per_second": {"r²SCAN": 3.1, "HSE06": 3.5, "DD-PBE0": 3.4, "HISS": 2.7, "HSE06, relaxed": 3.5}, "range_in_decades": 0.8, "H's_rate_over_D's": 1.4}, "250 °C": {"prefactor_THz": 16.0, "log10_of_the_rate_per_second": {"r²SCAN": 5.9, "HSE06": 6.2, "DD-PBE0": 6.1, "HISS": 5.6, "HSE06, relaxed": 6.1}, "range_in_decades": 0.6, "H's_rate_over_D's": 1.2}, "400 °C": {"prefactor_THz": 14.0, "log10_of_the_rate_per_second": {"r²SCAN": 7.4, "HSE06": 7.6, "DD-PBE0": 7.6, "HISS": 7.2, "HSE06, relaxed": 7.6}, "range_in_decades": 0.4, "H's_rate_over_D's": 1.2}}, "notes": ["Its rates, and H's over D's (in r²SCAN), count the other saddle given too, while the barrier and the prefactor beside them are those of r²SCAN's highest alone. A height over it is from single points at both saddles, as the search left them, with spin tested only at a narrow gap. Relaxed HSE06 takes HSE06's."]}, {"hop": "from H on metal to a hydroxyl", "saddles_on_the_way": 2, "H_moves_Å": [3.01], "film's_change": {"furthest_move": "Zn by 1.07 Å", "move_over_0.5_Å": "1 Zn, 6 O, 1 Ga and 1 Sn", "bonds_broken": "2 In–O, 4 Sn–O and 3 Zn–O", "bonds_made": "3 In–O, 1 Ga–O, 1 Sn–O and 2 Zn–O"}, "saddle": {"its_unstable_mode_moves_most": "H", "hydrogen": [{"nearest_O_Å": 1.566, "its_metals": "Sn at 1.74 Å (5 O)", "Bader_charge_e": -0.1}], "atoms_within_3.5_Å_of_the_moving_H_xyz": "H 0.00 0.00 0.00; O 0.79 -1.10 0.79; Sn -1.71 0.26 -0.13; In 2.00 -1.09 -0.92; O -1.77 -0.70 1.80; Zn 0.22 -0.54 2.60; Zn 1.70 1.77 1.12; O 0.45 2.88 0.10; O -1.95 -2.11 -0.63; O 2.90 0.58 0.03; O 0.36 1.48 2.59; O -1.91 -0.05 -2.43; O -2.21 2.21 -0.59; O 1.17 -1.22 -2.84; Ga -2.14 -2.39 1.22", "imaginary_wavenumber_cm⁻¹": 846}, "end": {"hydrogen_is": "a hydroxyl", "hydrogen": [{"nearest_O_Å": 0.969, "next_O_Å": 2.23, "between_those_O_Å": 2.72, "nearest_O's_metals": "Zn at 2.13 Å (6 O), In at 2.18 Å (5 O), In at 2.30 Å (6 O)", "Bader_charge_e": 0.54}], "trapped_electrons": {"of_the_highest_filled_level": "Sn with 4 O has 25% (and gains 0.92 e)"}}, "end_over_the_start_eV": {"r²SCAN": -0.2, "HSE06": -0.27, "DD-PBE0": -0.24, "HISS": -0.15, "HSE06, relaxed": -0.29}, "barrier_eV": {"r²SCAN": 0.97, "HSE06": 0.96, "DD-PBE0": 0.98, "HISS": 1.02, "HSE06, relaxed": 0.96}, "barrier's_range_across_methods": {"eV": 0.06, "percent_of_their_mean": 6}, "zero-point_change_eV": -0.07, "other_saddles_that_slow_it": [{"over_r²SCAN's_highest_eV": {"r²SCAN": -0.21, "HSE06": -0.24, "DD-PBE0": -0.24, "HISS": -0.24}, "imaginary_wavenumber_cm⁻¹": 102, "zero-point_change_eV": -0.04, "prefactor_THz": {"100 °C": 21.0, "250 °C": 16.0, "400 °C": 14.0}}], "rates": {"100 °C": {"prefactor_THz": 410.0, "log10_of_the_rate_per_second": {"HSE06": 1.6, "DD-PBE0": 1.4, "HISS": 0.8, "HSE06, relaxed": 1.6}, "range_in_decades": 0.8, "H's_rate_over_D's": 2.4}, "250 °C": {"prefactor_THz": 230.0, "log10_of_the_rate_per_second": {"HSE06": 5.1, "DD-PBE0": 4.9, "HISS": 4.5, "HSE06, relaxed": 5.1}, "range_in_decades": 0.6, "H's_rate_over_D's": 1.8}, "400 °C": {"prefactor_THz": 180.0, "log10_of_the_rate_per_second": {"HSE06": 7.0, "DD-PBE0": 6.9, "HISS": 6.5, "HSE06, relaxed": 7.0}, "range_in_decades": 0.5, "H's_rate_over_D's": 1.5}}, "notes": ["At the saddle, in r²SCAN, the highest filled level lies over the conduction edge or within 0.3 eV of it, so in a larger cell the band may take its electrons.", "At the end, in r²SCAN and HSE06, the highest filled level lies over the conduction edge or within 0.3 eV of it, so in a larger cell the band may take its electrons.", "Its rates, and H's over D's (in r²SCAN), count the other saddle given too, while the barrier and the prefactor beside them are those of r²SCAN's highest alone. A height over it is from single points at both saddles, as the search left them, with spin tested only at a narrow gap. Relaxed HSE06 takes HSE06's."]}]}], "note_on_the_runs": "A run of rough relaxations has up to four, with the time of all and the steps of the longest.", "run_times": ["rough r²SCAN relaxations of a search, in our DFT code, 16 runs (146 atoms): 117 to 910 s each on 4 vCPUs (AMD EPYC, Intel Xeon).", "rough r²SCAN bands, with their saddles and descents, in our DFT code, 79 runs (146 atoms): 185 to 5,576 s each on 4 vCPUs (AMD EPYC, Intel Xeon).", "r²SCAN saddle search and single point, in our DFT code, 6 runs (146 atoms): 173 to 462 s each on 8 vCPUs (AMD EPYC, Intel Xeon).", "single points in HSE06, DD-PBE0, HISS, with the search for lower states, in our DFT code, 9 runs (146 atoms): 40 to 144 s each on one H100.", "HSE06 saddle search and single point, in our DFT code, 5 runs (146 atoms): 27 to 30 s each on one H100.", "r²SCAN relaxation and single point, in our DFT code, 5 runs (146 atoms): 123 to 187 s each on 8 vCPUs (AMD EPYC, Intel Xeon).", "single points in HSE06, DD-PBE0, HISS, with the search for lower states, in our DFT code (146 atoms): 514 s on 16 vCPUs (AMD EPYC).", "HSE06 relaxation and single point, in our DFT code, 2 runs (146 atoms): 357 to 602 s each on 16 vCPUs (AMD EPYC, Intel Xeon).", "the whole cell's rough r²SCAN force constants, by finite differences, in our DFT code, 8 runs (146 atoms): 141 to 170 s each on one H100.", "HSE06 relaxation and single point, in our DFT code, 3 runs (146 atoms): 24 to 48 s each on one H100.", "single points in r²SCAN, HSE06, DD-PBE0, HISS, with the search for lower states, in our DFT code, 4 runs (146 atoms): 38 to 91 s each on one H100."]}